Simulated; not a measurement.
{"formula": "MnNi", "space_group": "P4/mmm", "property": "relaxed structure and ground state", "method": {"name": "vdW-DF2", "program": "VASP 6.6.1", "in_general": "The crystal is relaxed with density functional theory in VASP, a plane-wave PAW code, using vdW-DF2, a nonlocal van der Waals functional, with spin. DFT starts from a learned potential's guess (PET-MAD or PET-OMat) where that lies near the starting structure, and from the starting structure too where the guess goes far. A few collinear magnetic orders are tried wherever a moment survives, and the relaxation keeps the starting symmetry unless such an order lowers it. All this is at 0 K, for perfectly ordered crystals, without zero-point energy, spin–orbit coupling or a Hubbard U. VASP gives the energies, forces and stresses, and our own optimiser moves the atoms and the cell, with the stress corrected for the finite cutoff.", "caveats": ["This functional's exchange is a GGA's, which makes a magnetic insulator's gap far too narrow, or closes it. In our test rev-vdW-DF2 gave NiCl₂ 1.0 eV, where HSE06 gave 4.2."]}, "notes": ["This functional's exchange is a GGA's, which makes a magnetic insulator's gap far too narrow, or closes it. In our test rev-vdW-DF2 gave NiCl₂ 1.0 eV, where HSE06 gave 4.2."], "structure": {"cell": {"a": 2.622, "c": 3.653}, "sites": [["Mn", "1a", 0, 0, 0], ["Ni", "1d", 0.5, 0.5, 0.5]], "relaxed_in": "vdW-DF2", "starting_structure": "a calculated one from the Open Quantum Materials Database", "before_relaxation": {"space_group": "P4/mmm", "cell": {"a": 2.703, "c": 3.289}, "sites": [["Mn", "1a", 0, 0, 0], ["Ni", "1d", 0.5, 0.5, 0.5]]}}, "values": {"volume_Å3_per_atom": 12.56, "density_g_per_cm3": 7.51, "formation_energy_eV_per_atom": -0.174, "band_gap_eV": 0.0, "magnetic_order": "antiferromagnetic", "net_spin_moment_μB_per_formula_unit": 0.0, "largest_atomic_spin_moment_μB": 3.17}, "notes_on_the_results": {"notes": ["Relaxed MnNi: space group P4/mmm, 2 atoms in the primitive cell, 12.56 Å³ per atom, 7.51 g/cm³", "Neighbours: Mn has 8 Ni at 2.60 Å and 4 Mn at 2.62 Å [cuboctahedron]. Ni has 8 Mn at 2.60 Å and 4 Ni at 2.62 Å [cuboctahedron].", "DFT ends in this structure both from the starting structure and from a learned potential's guess.", "Formation energy: −0.174 eV per atom, from antiferromagnetic γ-Mn (space group I4/mmm, not its usual form) and ferromagnetic fcc Ni (space group Fm-3m).", "Magnetism: antiferromagnetic, with no net moment. Spins are opposed in all of the Mn–Mn pairs at 2.62 Å and in none at 3.65 Å. The spins form alternating (110) layers, 1.9 Å apart. The moments within atomic spheres, whose radii are about 0.4 of each atom's shortest bond and so grow with it, are Mn ±3.17 μB.", "This is the lowest state found from 14 collinear starts. On one structure close to the final one, rougher runs with fewer k-points give the states these energies in meV per Mn, by the share of Mn–Mn pairs that are opposed: this order (all at 2.62 Å and none at 3.65 Å), −388; all at 2.62 Å and all at 3.65 Å, −289; half at 2.62 Å and all at 3.65 Å, −69; parallel, 0. With each relaxed and with the full k-points, this state lies 210 meV per Mn below parallel spins. The list leaves out further states, from +22 up.", "Band gap (vdW-DF2): none, so it is a metal. Its electrons could fill whole bands, but these overlap the next by at least 1.28 eV. The density of states at the Fermi level, averaged over about 0.1 eV, is 0.30 per eV per atom."]}, "run_times": {"this_calculation": ["The learned potential PET-OMat, first guess at the structure, which DFT may not use (2 atoms): 12 s on 4 vCPUs (AMD EPYC).", "VASP, vdW-DF2 single point, 49 runs (spin-polarised): from 18 s (2 atoms, 192 k-points, light settings) to 8.0 min (8 atoms, 504 k-points) on 16 vCPUs, summing to 74 min.", "The learned potential PET-OMat, finite-difference Hessian to precondition DFT's relaxation, 31 runs: from 8 s (8 atoms) to 16 s (4 atoms) on 4 vCPUs (AMD EPYC), summing to 6.0 min.", "VASP, vdW-DF2 relaxation, 32 runs (spin-polarised): from 1.8 min (2 atoms, 720 k-points, 5 steps) to 34 min (8 atoms, 192 k-points, 13 steps) on 16 vCPUs, summing to 4.3 h.", "VASP, vdW-DF2 single point with band energies (4 atoms, 2,000 k-points, bands at 210 k-points, spin-polarised): 2.6 min on 16 vCPUs (AMD EPYC).", "Together these used 90 vCPU-hours."]}}